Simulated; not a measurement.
{"formula": "CaIn3Bi4", "space_group": "C2/m", "property": "orbital make-up of the electronic states", "method": {"name": "r²SCAN+rVV10, with Löwdin's projections of the states", "program": "our DFT code", "known_error": "In our tests on 61 crystals, our DFT code and VASP agreed within 0.05 eV on a centre and 1 point on a share nine times in ten, but another choice of orbitals often changes a share by 10 to 60% of itself, and typically moves a centre by 0.1 eV, or by 0.3 for an early metal's d and 0.7 for a metal's p."}, "notes": ["Our DFT code projects the states on free atoms' orbitals, made orthogonal by Löwdin's method, and our own script averages over energy, so counts and shares are approximate.", "A shell's centre is the mean energy of the middle 80% of its filled states, over all its element's atoms, and its marks are the means around their 10% and 90% points. Its count includes its share of the bonds, so a formally empty shell has one too.", "Energies are from the Fermi level, and states are counted down to −17 eV. A shell may have gaps between its marks, so its centre is a mean and needn't be a level. Weight in a distant band can pull a mark far out, and the centre too.", "Densities of states are of both spins, and are converged to about 5%, except beside narrow peaks and in dips. Those at the Fermi level are averaged over about 0.1 eV, so beside a steep edge they take in its tail.", "The rest of the states lies in shells that aren't named, such as most elements' outer s, or in no orbital, as between the atoms. Most metals' empty p shells aren't projected on, so their neighbours' counts and shares take in part of that weight.", "The empty d shell of Ca is projected on for the shares, and not for the counts.", "The d shell of Ca is wide enough to take in part of the neighbours' states, so its weight at the Fermi level can be too high.", "These states are calculated without spin–orbit coupling, which would split Bi 6p and In 5p."], "values": {"filled_shells": {"In 5s": {"electrons_per_atom": 1.6, "centre_eV": -4.43, "lower_mark_eV": -7.1, "upper_mark_eV": -0.9}, "In 5p": {"electrons_per_atom": 1.6, "centre_eV": null, "lower_mark_eV": null, "upper_mark_eV": -0.8}, "Bi 6s": {"electrons_per_atom": 1.8, "centre_eV": -10.78, "lower_mark_eV": -12.4, "upper_mark_eV": -5.5}, "Bi 6p": {"electrons_per_atom": 3.3, "centre_eV": -2.67, "lower_mark_eV": -6.3, "upper_mark_eV": -0.6}}, "states_at_the_fermi_level_per_eV_per_atom": 0.44, "mean_states_per_eV_per_atom_in_ranges_from_the_fermi_level": {"−1.5 to 0 eV": 0.51, "−0.3 to 0 eV": 0.41, "0 to 0.3 eV": 0.46, "0 to 1.5 eV": 0.48}, "shares_at_the_fermi_level_percent": {"Bi 6p": 55, "In 5p": 19, "In 5s": 10, "Ca 3d": 8, "Bi 6s": 4, "the rest": 4}, "states_at_the_fermi_level_per_eV_per_atom_of_its_element": {"Ca 3d": 0.29, "In 5s": 0.11, "In 5p": 0.23, "Bi 6s": 0.036, "Bi 6p": 0.49}}, "structure": {"cell": {"a": 11.103, "b": 4.735, "c": 9.865, "beta": 115.57}, "sites": [["Ca", "2a", 0, 0, 0], ["In", "2c", 0, 0, 0.5], ["In", "4i", 0.4972, 0, 0.2626], ["Bi", "4i", 0.245, 0, 0.3684], ["Bi", "4i", 0.2538, 0, 0.8818]], "relaxed_in": "r²SCAN+rVV10", "starting_structure": "a calculated one from the Alexandria database"}, "ground_state": {"method": "r²SCAN+rVV10", "program": "our DFT code", "energy_above_hull_meV_per_atom": 101, "magnetic_order": "none"}, "notes_on_the_results": {"notes": ["Part of In 5p lies far down, among the s bands, which pull its lower mark down to −11.4 eV, and can pull its centre too, which comes out at −3.91 eV, so neither is given as a value.", "Within 1.5 eV of the Fermi level the density of states, per eV and atom and averaged over about 0.1 eV, is highest (0.61) at −0.90 eV. Within 1.5 eV of the Fermi level it is lowest (0.40) at −0.20 eV."]}, "run_times": {"this_property": ["Our DFT code, r²SCAN+rVV10 single point with density of states, 2 runs (8 atoms, 9×9×9 k-mesh, 16×16×16 k-mesh for the density of states): 92 to 95 s each on 16 vCPUs (AMD EPYC).", "Of these, the runs added for the analysis of the shells (methods run: r²SCAN+rVV10) used 25 vCPU-minutes.", "Of these, the runs added for the analysis of the Fermi level (methods run: r²SCAN+rVV10) used 25 vCPU-minutes.", "A calculation may also rest on runs that weren't added for it."]}}